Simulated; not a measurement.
{"formula": "WMo", "space_group": "Imma", "property": "Bader charges", "method": {"name": "r²SCAN, with Bader's analysis of the density", "program": "our DFT code", "known_error": "In our tests on over 100 crystals, our DFT code's and VASP's mean charges of an element differed by 0.01 e in the median, and by about 0.3 e at most, in perchlorates, where our DFT code's match a calculation with all the electrons."}, "notes": ["A Bader charge is not an oxidation state: in a salt it's usually smaller, and in an alloy it also counts how the atoms share the space.", "Our own script averages the atoms' charges, and gives any maximum of the density on a bond between two like atoms of a non-metal or metalloid to those atoms.", "Electrons between the atoms, as in an electride, count as an atom's unless the density has a maximum there.", "The values leave out spin–orbit coupling."], "structure": {"cell": {"a": 3.159, "b": 4.468, "c": 8.937}, "sites": [["W", "4e", 0, 0.25, 0.1249], ["Mo", "4e", 0, 0.25, 0.625]], "relaxed_in": "r²SCAN", "starting_structure": "a calculated one from the Alexandria database"}, "values": {"mean_charges_e": {"W": -0.08, "Mo": 0.08}, "mean_basin_volumes_Å3": {"W": 16.5, "Mo": 15.1}}, "ground_state": {"method": "r²SCAN", "program": "our DFT code", "energy_above_hull_meV_per_atom": 0, "magnetic_order": "none"}, "run_times": {"this_property": ["Our DFT code, r²SCAN single point with Bader charges (4 atoms, 3,456 k-points): 34 s on 4 vCPUs (AMD EPYC)."]}}